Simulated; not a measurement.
{"film": "amorphous ZrSiO₄", "guest": "Sn", "method": "Plane-wave PAW DFT in our DFT code, at Γ, in fixed periodic cells with one added atom of the guest. Many starts were proposed by a learned potential, and r²SCAN found every structure here, with a cutoff of 330 eV, coarse grids and a held total spin. Energies are single points at those structures, with a free spin and the program's search for lower electronic states, in r²SCAN, r²SCAN+rVV10 and PBEsol at 570 eV, and in HSE06 and DD-PBE0 at 510 eV. (The cutoffs are smooth, and the program's warnings quote their upper ends, 10% higher.) Another method may prefer another site, spin or path than r²SCAN's. DD-PBE0 is PBE0 with 1/ε∞ of exact exchange, here 0.3. A full shell with a wide gap was tested for a magnetic state only in r²SCAN. There is no spin–orbit coupling, and no thermal or zero-point term. A cell's highest filled and lowest empty Kohn–Sham levels are given where they lie at the guest, shifted for its images, which can put them outside the gap.", "cells": "The film is modelled by 6 periodic cells, with no surface, which were chosen from 8 for a low energy, a wide gap and few dangling bonds. First the learned potential PET-MAD-S 1.6 quenched them from the melt at a median rate of about 70 K/ps, with springs to keep hot anions from pairing. r²SCAN, in an earlier build of our DFT code, then aged each by keeping whichever of over 100 local disturbances lowered it, and r²SCAN+rVV10 relaxed it to zero stress. This record uses 2 of them.", "check_against_measurements": "We found no measured energy of solution or charge level to check these against. Ten ions' bonds in silica, two silicate glasses and As₂Se₃ were a mean of 3.7% from those in X-ray absorption, and mostly too long, which missed our mark of 3%. The measured ions have compensating charges nearby, which these lack, and six are in a glass of another composition.", "known_errors": "Cells scatter by a median 0.14 eV, and in 10 trials another seed's first search moved the stablest energy by a mean of 0.15 eV (each about 6% of a typical one), and at worst by 0.65 eV. In cells four times as large, 9 energies at charge +1 moved by a mean of 0.02 eV (about 1%), 16 at +2 by 0.10 eV (2%), and 10 at higher charges by 0.25 eV (5%), and at worst by 0.53 eV. About a tenth of charged sites have a potential that is centred away from the guest, and can be further off. VASP's r²SCAN, at the same structures, differed from 21 energies of solution by a mean of 0.04 eV (1.5%). A search twice as hard found a site over 0.1 eV lower for 16 of 81 charges, and ended that much higher for 3. Real films have rarer and deeper sites, and other defects, than a few small cells do, and their density may differ.", "film_alone": {"atoms_in_a_cell": {"O": 72, "Si": 18, "Zr": 18}, "density_g_per_cm3": 3.84, "r²SCAN_permittivity_at_Γ_as_a_median_of_three_cells": {"static": 10.43, "optical": 3.29}, "gap_at_Γ_eV": {"r²SCAN": 4.34, "r²SCAN+rVV10": 4.32, "PBEsol": 3.81, "HSE06": 5.51, "DD-PBE0": 6.78}}, "definitions": "An energy of solution is that of moving one atom from its own crystal (white (β) Sn, relaxed in each semilocal method on a dense mesh), or from the vacuum, to the lowest site found in a cell. Any electrons go to or from the middle of that method's gap. A real contact sets another Fermi level, and each eV higher adds the charge × 1 eV, so a negative energy needn't mean that the metal dissolves. A charge is the whole cell's, and needn't be the guest's oxidation state. Its images are corrected by Kumagai and Oba's scheme. Charges from 0 to +4 were tried. A learned potential relaxed over 100 starts in a cell, in its voids and its bonds, and at each charge r²SCAN relaxed the lowest few and some others. In cell 1 r²SCAN also started from low sites found there for Ta, Mo and W. In cell 2 r²SCAN also started from low sites found there for Ag, La and Au. The guest replaces no atom, so a slow reaction with the film could end lower. A charge has values only if r²SCAN leaves no loose electron, hole or spin in the film in at least half of the cells, though the film's own bonds may take up or give a pair of electrons. A level under 0 or over the gap lies in a band. Two of the film's atoms count as bonded up to 0.33 Å over their covalent radii's sum, unless both are Si, Ge, B or P and they share two or more N, O or C neighbours. A bond is listed as broken or made only if their distance also changes by over 0.5 Å, and a metal's contacts with metals, Si or Ge aren't listed.", "stablest_charge_at_mid-gap": {"r²SCAN": "+2", "r²SCAN+rVV10": "+2", "PBEsol": "+2", "HSE06": "+2", "DD-PBE0": "+2"}, "its_mean_energy_of_solution_eV": {"from_its_crystal": {"r²SCAN": -0.72, "r²SCAN+rVV10": -0.94, "PBEsol": -0.55}, "from_the_free_atom": {"r²SCAN": -3.85, "r²SCAN+rVV10": -4.33, "PBEsol": -4.12, "HSE06": -3.82, "DD-PBE0": -3.93}}, "references'_moments_μB": {"the_free_atom": 2.0}, "mean_charge_levels_over_the_valence_edge_eV": {"r²SCAN": {"+4/+2": 1.04, "+2/0": 3.52}, "r²SCAN+rVV10": {"+4/+2": 1.04, "+2/0": 3.51}, "PBEsol": {"+4/+2": 0.83, "+2/0": 3.1}, "HSE06": {"+4/+2": 1.87, "+2/0": 4.25}, "DD-PBE0": {"+4/+2": 2.59, "+2/0": 4.94}}, "methods_agree_on": {"the_stablest_charge": true, "the_sign_from_its_crystal": true, "the_sign_from_the_free_atom": true}, "by_charge": {"0": {"mean_from_its_crystal_eV": {"r²SCAN": 1.97, "r²SCAN+rVV10": 1.76, "PBEsol": 1.84}, "mean_from_the_free_atom_eV": {"r²SCAN": -1.16, "r²SCAN+rVV10": -1.63, "PBEsol": -1.73, "HSE06": -0.83, "DD-PBE0": -0.84}, "r²SCAN_lowest_sites": {"cell 1": {"from_its_crystal_eV": 1.98, "film's_bonds_changed": {"made": {"Zr–O": 1}}, "neighbours_Å": "O 2.20, O 2.27, Zr 3.21", "guest's_Bader_charge_e": 0.52, "cell's_moment_μB": 0, "highest_filled_level": {"over_the_film's_valence_edge_eV": 2.93, "share_on_the_guest": 0.36}}, "cell 2": {"from_its_crystal_eV": 1.96, "film's_bonds_changed": {"broken": {"Zr–O": 2}, "made": {"Si–O": 1, "Zr–O": 1}}, "neighbours_Å": "O 2.31, O 2.31, Zr 3.03", "guest's_Bader_charge_e": 0.47, "cell's_moment_μB": 0, "highest_filled_level": {"over_the_film's_valence_edge_eV": 2.67, "share_on_the_guest": 0.44}, "atoms_within_3.6_Å_of_the_guest_xyz": "O -0.86 1.64 -1.39; O 1.74 -0.71 -1.35; O 0.75 -1.15 2.54; Zr -2.00 0.08 -2.13; Zr 0.99 0.84 2.74; O 0.23 2.64 1.91; O -0.49 -1.03 -3.23; O 2.75 0.93 1.88; O -2.85 0.97 1.78; Si 2.96 0.16 -2.03"}}}, "+1": {"mean_from_its_crystal_eV": {"r²SCAN": 0.71, "r²SCAN+rVV10": 0.49, "PBEsol": 0.74}, "mean_from_the_free_atom_eV": {"r²SCAN": -2.42, "r²SCAN+rVV10": -2.9, "PBEsol": -2.83, "HSE06": -2.2, "DD-PBE0": -2.25}, "r²SCAN_lowest_sites": {"cell 1": {"from_its_crystal_eV": 0.85, "charge_correction_in_that_eV": 0.13, "film's_bonds_changed": {"broken": {"Zr–O": 1}, "made": {"Zr–O": 2}}, "neighbours_Å": "O 2.21, O 2.34, O 2.65", "guest's_Bader_charge_e": 0.96, "cell's_moment_μB": 1.0, "guest's_Hirshfeld_moment_μB": 0.43, "highest_filled_level": {"over_the_film's_valence_edge_eV": 2.7, "share_on_the_guest": 0.41}, "atoms_within_3.6_Å_of_the_guest_xyz": "O -1.51 0.93 1.33; O 0.94 0.07 2.14; O -1.63 -1.83 -1.00; O 2.49 0.12 -1.26; O 0.71 -1.32 -2.69; O -1.13 -1.53 2.43; O -1.58 1.46 -2.41; Zr 0.95 -1.98 2.42; Zr -1.78 -2.65 0.81; Si 1.81 -0.14 -2.75; Si 2.13 1.11 2.30; O 1.05 1.28 -3.01; O 3.23 0.89 1.17; Zr -1.16 2.86 1.81"}, "cell 2": {"from_its_crystal_eV": 0.56, "charge_correction_in_that_eV": 0.17, "film's_bonds_changed": "none", "neighbours_Å": "O 2.11, O 2.47", "guest's_Bader_charge_e": 1.16, "cell's_moment_μB": 1.0, "guest's_Hirshfeld_moment_μB": 0.33, "atoms_within_3.6_Å_of_the_guest_xyz": "O -0.70 1.81 0.83; O 0.84 1.07 -2.06; O 2.27 1.63 0.32; O -1.55 0.09 -2.47; O -2.54 -0.21 1.45; Zr 0.83 2.09 2.20; O -0.39 0.49 3.16; Si -0.39 1.03 -3.10; O 1.88 -2.89 0.19; O 1.24 -1.84 2.67; Zr -2.27 1.64 2.22"}}}, "+2": {"mean_from_its_crystal_eV": {"r²SCAN": -0.72, "r²SCAN+rVV10": -0.94, "PBEsol": -0.55}, "mean_from_the_free_atom_eV": {"r²SCAN": -3.85, "r²SCAN+rVV10": -4.33, "PBEsol": -4.12, "HSE06": -3.82, "DD-PBE0": -3.93}, "r²SCAN_lowest_sites": {"cell 1": {"from_its_crystal_eV": -0.67, "charge_correction_in_that_eV": 0.45, "film's_bonds_changed": {"broken": {"Zr–O": 4}, "made": {"Zr–O": 5}}, "neighbours_Å": "O 2.19, O 2.24, O 2.25", "guest's_Bader_charge_e": 1.49, "cell's_moment_μB": 0, "highest_filled_level": {"over_the_film's_valence_edge_eV": 0.01, "share_on_the_guest": 0.41}, "atoms_within_3.6_Å_of_the_guest_xyz": "O 0.84 -1.96 -0.50; O -2.15 0.00 -0.62; O 0.33 -0.21 -2.22; O -1.75 1.32 1.76; O 2.58 0.45 -1.15; Si 1.64 0.71 -2.47; Zr -2.69 2.04 0.11; O -1.32 2.83 -1.39; O -1.72 -2.62 1.38; Zr 0.17 -2.38 -2.48; O 1.15 2.26 -2.42"}, "cell 2": {"from_its_crystal_eV": -0.78, "charge_correction_in_that_eV": 0.62, "film's_bonds_changed": "none", "neighbours_Å": "O 2.11, O 2.29, O 2.45", "guest's_Bader_charge_e": 1.49, "cell's_moment_μB": 0, "atoms_within_3.6_Å_of_the_guest_xyz": "O -0.47 1.71 1.14; O 0.99 1.07 -1.78; O -1.31 0.05 -2.07; O 2.30 1.51 0.69; O -2.37 -0.23 1.72; Si -0.23 1.03 -2.83; Zr 1.01 2.12 2.54; O -0.14 0.50 3.45"}}}, "+3": {"mean_from_its_crystal_eV": {"r²SCAN": 0.72, "r²SCAN+rVV10": 0.52, "PBEsol": 0.85}, "mean_from_the_free_atom_eV": {"r²SCAN": -2.4, "r²SCAN+rVV10": -2.87, "PBEsol": -2.71, "HSE06": -2.63, "DD-PBE0": -2.83}, "r²SCAN_lowest_sites": {"cell 1": {"from_its_crystal_eV": -0.08, "charge_correction_in_that_eV": 0.77, "film's_bonds_changed": {"broken": {"Zr–O": 10}, "made": {"Zr–O": 11, "Si–O": 1}}, "neighbours_Å": "O 1.96, O 2.02, O 2.07, O 2.60", "guest's_Bader_charge_e": 2.01, "cell's_moment_μB": 1.0, "guest's_Hirshfeld_moment_μB": 0.48, "highest_filled_level": {"over_the_film's_valence_edge_eV": 0.54, "share_on_the_guest": 0.4}, "lowest_empty_level": {"over_the_film's_valence_edge_eV": 1.71, "share_on_the_guest": 0.44}, "atoms_within_3.6_Å_of_the_guest_xyz": "O -0.94 -0.08 1.71; O 1.88 0.09 0.72; O 0.37 -2.00 -0.39; O -1.84 1.67 -0.74; O -0.10 1.16 -2.66; Si -1.02 -2.52 -1.05; O -2.18 -2.13 -0.04; Si -0.77 2.38 -1.80; O 0.38 3.03 -0.85; Si 2.40 -1.04 1.85; O -1.39 -1.63 -2.39; Si -1.50 0.63 3.02; O 2.29 -0.75 -2.66"}, "cell 2": {"charge_correction_in_that_eV": 1.36, "film's_bonds_changed": {"made": {"Zr–O": 1}}, "neighbours_Å": "O 1.97, O 2.04, O 2.23", "guest's_Bader_charge_e": 1.97, "cell's_moment_μB": 1.0, "guest's_Hirshfeld_moment_μB": 0.48, "highest_filled_level": {"over_the_film's_valence_edge_eV": -0.64, "share_on_the_guest": 0.38}, "lowest_empty_level": {"over_the_film's_valence_edge_eV": 0.48, "share_on_the_guest": 0.45}}}}, "+4": {"mean_from_its_crystal_eV": {"r²SCAN+rVV10": 1.31, "PBEsol": 1.61}, "mean_from_the_free_atom_eV": {"r²SCAN+rVV10": -2.08, "PBEsol": -1.96, "HSE06": -2.05, "DD-PBE0": -2.33}, "r²SCAN_lowest_sites": {"cell 1": {"from_its_crystal_eV": 0.12, "charge_correction_in_that_eV": 1.55, "film's_bonds_changed": {"broken": {"Zr–O": 11}, "made": {"Zr–O": 10, "Si–O": 1}}, "neighbours_Å": "O 1.90, O 1.95, O 1.98, O 2.04, O 2.17", "guest's_Bader_charge_e": 2.61, "cell's_moment_μB": 0, "lowest_empty_level": {"over_the_film's_valence_edge_eV": 3.31, "share_on_the_guest": 0.22}, "atoms_within_3.6_Å_of_the_guest_xyz": "O -1.00 -0.42 1.56; O 0.25 -1.69 -0.94; O 1.82 -0.28 0.73; O 0.35 1.82 -0.87; O -1.80 0.67 -1.00; Si -0.81 1.57 -2.06; Si -0.95 -2.71 -1.20; O -0.18 0.49 -3.08; Si 2.28 -1.59 1.69; O -2.03 -2.62 -0.04; Si -1.43 0.09 3.00"}, "cell 2": {"charge_correction_in_that_eV": 2.47, "film's_bonds_changed": {"broken": {"Zr–O": 4}, "made": {"Zr–O": 5}}, "neighbours_Å": "O 2.08, O 2.10, O 2.14, O 2.17, O 2.25, O 2.30", "guest's_Bader_charge_e": 2.56, "cell's_moment_μB": 0, "lowest_empty_level": {"over_the_film's_valence_edge_eV": 1.48, "share_on_the_guest": 0.33}, "atoms_within_3.6_Å_of_the_guest_xyz": "O -1.73 -1.09 -0.39; O -1.00 1.14 -1.45; O 1.09 -0.97 -1.56; O 1.75 0.33 1.25; O -0.05 -1.31 1.83; O -0.26 1.90 1.26; Zr 0.54 0.30 3.18; Si 2.23 -0.14 -2.46; Zr -2.34 -0.20 -2.37; Si 0.38 3.39 0.84; O 0.40 3.47 -0.75"}}}}, "run_times": ["the guest's starting places, by geometry alone, 2 runs: 6 to 7 s each on 4 vCPUs (AMD EPYC 9755).", "relaxations with a learned potential, and not DFT, 20 runs (109 atoms): 4 to 16 s each on one shared H100.", "relaxations at each charge, in r²SCAN at the searches' cutoff, in our DFT code, 2 runs (109 atoms): 130 to 146 s each on one H100.", "relaxations at each charge, in r²SCAN at the searches' cutoff, in our DFT code, 11 runs (109 atoms): 209 to 1,189 s each on 4 vCPUs (AMD EPYC 9755).", "relaxations of the film with the guest taken out, in r²SCAN at the searches' cutoff, in our DFT code, 5 runs (108 atoms): 160 to 738 s each on 4 vCPUs (AMD EPYC 9755).", "single points in r²SCAN, with the search for lower states, in our DFT code, 5 runs (108 atoms): 79 to 243 s each on 8 vCPUs (AMD EPYC 9755).", "single points in r²SCAN, then r²SCAN+rVV10, then PBEsol, with the search for lower states, in our DFT code, 12 runs (108 to 109 atoms): 109 to 401 s each on 8 vCPUs (AMD EPYC, AMD EPYC 9755).", "single points in HSE06, then DD-PBE0, with the search for lower states, in our DFT code, 2 runs (108 atoms): 16 to 18 s each on one H200.", "single points in HSE06, then DD-PBE0, with the search for lower states, in our DFT code, 10 runs (109 atoms): 18 to 55 s each on one H100.", "the free atom in r²SCAN, in our DFT code (1 atoms): 185 s on 8 vCPUs (AMD EPYC).", "the free atom in r²SCAN+rVV10, in our DFT code (1 atoms): 380 s on 8 vCPUs (AMD EPYC).", "the free atom in PBEsol, in our DFT code (1 atoms): 100 s on 8 vCPUs (AMD EPYC).", "the free atom in HSE06, in our DFT code (1 atoms): 107 s on 8 vCPUs (AMD EPYC).", "the free atom in DD-PBE0, in our DFT code (1 atoms): 72 s on 8 vCPUs (AMD EPYC).", "the guest's own crystal, relaxed in r²SCAN, in our DFT code (4 atoms): 27 s on 8 vCPUs (AMD EPYC).", "the guest's own crystal, relaxed in r²SCAN+rVV10, in our DFT code (4 atoms): 42 s on 8 vCPUs (AMD EPYC).", "the guest's own crystal, relaxed in PBEsol, in our DFT code (4 atoms): 17 s on 8 vCPUs (AMD EPYC)."]}